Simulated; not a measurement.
{"property": "capture of carriers at a defect's level", "host": "α-quartz SiO₂", "formula": "SiO2", "space_group": "P3_221", "defect": "As on a site of Si next to an interstitial O", "symbol": "As_Si–O_i", "level": "(0/-1)", "method": "Every value is calculated by DFT, and not measured, in our plane-wave PAW DFT code. Each is under its method's name: the screened hybrid HSE06; DD-r²SCAN, which is r²SCAN with a share of 1/ε∞ = 0.417 of unscreened exact exchange; the middle-range hybrid HISS; or plain r²SCAN, whose gap is too narrow. The cell has 144 sites, on r²SCAN's lattice, with one mean-value k-point and smooth cutoffs centred on 510 eV (HSE06 and HISS) and 540 eV (DD-r²SCAN and r²SCAN). Each charge's start came from a search of many sites, shapes and spins in r²SCAN and HSE06, on an earlier build. HSE06 relaxed those starts. To find two states that a downhill path joins, one charge's structure is then given the other charge and relaxed. Each method relaxed both states at those spins, and followed each along the line through the minima, with closed shells kept unpolarised. Lower electronic states were searched for at both minima's structures, and not at the other points. The points take a looser SCF tolerance than the default, which moved a test's energy by under 0.2 meV. Where the carrier leaves its orbital on the defect, the difference of the two curves is extended as a straight line. Levels have Kumagai and Oba's correction (Phys. Rev. B 89, 195205), and count from that method's own band edges. The ions beyond the cell are added, as a second vibration that a point charge displaces, to the relaxation energies, Huang–Rhys factors, light, barriers and cross-sections. Cross-sections follow Alkauskas, Yan and Van de Walle (Phys. Rev. B 90, 075202), on each method's anharmonic curves. All take HSE06's electron–phonon coupling with the bands within 26 meV of the edge, uncorrected for the cell's charge, and a point charge's Sommerfeld factor at HSE06's harmonic mean mass. That analysis is by our own code. There is no spin–orbit coupling, dispersion term, vibrational entropy or narrowing of the gap by vibrations.", "lab_check": {"result": "This kind missed most of the marks that were set before it was compared with measurements. Only its levels passed. The figures are HSE06's, mostly for Si, Ge and GaN, and no gate oxide or silicon nitride was checked.", "levels": "Passed in HSE06 and DD-r²SCAN, and missed in the other two. 55 of 57 were found, and missed by 0.13 eV on average (10% of the gap), and by up to 0.67. DD-r²SCAN's missed by 0.13, HISS's by 0.18 and r²SCAN's by 0.28. Differences within a host missed by 0.14 eV, which is 90% of their mean size, though those over 0.2 eV had the right sign in 93% of pairs. The only three in oxides (Ga₂O₃ and ZnO) were all about 0.4 eV too shallow (34 to 71% of their depth). HSE06's gaps of GaN and AlN are 8% too narrow, and the other hybrids' 5 to 16% too wide. Oxides' gaps may be further off.", "relaxation_energies": "Missed. 20 were too large by 0.17 eV on average (53% of the measured mean), as an offset and not a factor, and the other hybrids' were larger still. In GaN about 0.07 eV of that comes from how the measured ones are defined. Changes within a host were good to 28%, and those over 0.1 eV had the right sign in 96% of pairs. Ten phonon energies were 37% too low, largely as they leave out the ions beyond the cell.", "light": "Missed. All 16 energies were too low, by 0.45 eV on average (17%; DD-r²SCAN's missed by 12% and HISS's by 11%) and by up to 1.3 in ZnO, though changes over 0.2 eV within a host all had the right sign. Ten widths in GaN were within 11% on average, but their order was unreliable.", "cross_sections": "Missed badly. 30 of 44 got a value. The 16 that release under three times their relaxation energy were off by a median factor of 10, and by up to 10⁵. The other 14 were off by a median factor of about 6,000, and by up to 10¹⁰ or more, nearly all too low, as were all 7 at attractive centres.", "barriers": "Missed. The cross-sections' own had a value for only 11, which missed by 0.02 eV on average, or as much as their size. Of the 16 classical barriers on the curves, 8 were under 0.1 eV, and the rest were 0.12 to 2.3 eV. So a high barrier or a small cross-section here doesn't show that the real capture is slow."}, "known_error": "A random sample, of 69 levels of 25 defects, was repeated in HSE06 in a cell about twice as large, at one k-point. In gaps over 2 eV the levels moved by 0.3% of the gap on average, the relaxation energies by 1.5% of their mean and the barriers by 5% of theirs. In narrower gaps those were 1.3%, 7% and 27%, the last mostly in a few cases. Cross-sections typically moved under twofold, but at worst by over 10⁵ (in Ge). By the later, fuller set of those repeats, about one in nine distances between the minima, and one in seven Huang–Rhys factors, moved by 10% or more. Searching 26 crossings in all coordinates changed their barriers by about 20% of their mean, and lowered 5 by over 0.1 eV. In a small cell, VASP's HSE06 repeated 172 sums of the two relaxation energies to 0.3% of their mean in the wider gaps, and to 0.5% in the narrower. In one more it ended in another electronic state, and was 55% higher. A barrier that rests on an extended curve is rough. Searching 61 defects again, with three times the random moves, found a lower state at 7 of their 183 stable charges (4%).", "definitions": "Q is the mass-weighted distance along the straight line from the higher charge's minimum (x = 0) to the lower's (x = 1). A charge's relaxation energy is its energy at the other's structure above its own minimum. Its phonon energy is from the cell's curvature along Q about that minimum, and its Huang–Rhys factor counts the phonons in its relaxation. A barrier on the curves is the least classical energy at which the two states meet, with the carrier at its band's edge. Tunnelling or a crossing off the line can make a real activation energy far lower, and a repulsive centre's field adds to it. Marcus's is (released − λ)²/4λ, for the mean relaxation energy λ, where the two are within twofold. A capture is inverted if it releases more than the final charge's relaxation energy. Light's energies are vertical ones, between the level and that band's edge. They're given where they lie in the gap and both charges keep the carrier on the defect, and don't show that it glows. A width is at half height, for a Gaussian. It takes one vibration along the line for all those in the cell, and so is narrower than they would give wherever soft and stiff ones both take part. A cross-section is for direct capture by many phonons alone, into one final structure, and is the coefficient over √(3kT/m), with the density-of-states mass. It leaves out capture through excited or hydrogen-like states, other vibrations, Auger capture and light, so a real one can be far larger. The carrier is taken to be in its band, though many oxides trap holes by themselves. A host's atom between the sites, with an empty site beside it, has sometimes just swung aside by about 1 Å, with its bonds whole. A small v is a vacancy.", "notes_with_values_in_HSE06_unless_they_name_another_method": ["Some of these results are doubtful; see the notes after them."], "band_gap_eV": {"HSE06": 7.82, "DD-r²SCAN": 10.58, "HISS": 8.97, "r²SCAN": 6.61}, "level_above_valence_band_eV": {"HSE06": 2.64, "DD-r²SCAN": 4.53, "HISS": 3.34, "r²SCAN": 1.88}, "distance_between_the_minima_u½Å": {"HSE06": 5.17, "DD-r²SCAN": 8.73, "HISS": 8.61, "r²SCAN": 5.35}, "longest_move_of_an_atom_Å": {"HSE06": 0.4, "DD-r²SCAN": 1.43, "HISS": 1.38, "r²SCAN": 0.41}, "part_of_each_relaxation_energy_from_ions_beyond_the_cell_eV": 0.33, "states": [{"charge": 0, "net_spin_μB": 1, "structure_in_HSE06": "One O lies between the sites, with 1 Si at 1.64 Å, 1 As at 1.83 Å and 1 O at 2.10 Å. One As lies on a 4-fold site of Si, with 5 O at 1.70 to 1.83 Å. Those two atoms are 1.83 Å apart. Of the host's other atoms, these have drawn apart: Si–O from 1.61 to 2.48 Å.", "relaxation_is_a_rough_one_from_an_extended_curve_in": "r²SCAN", "relaxation_energy_eV": {"HSE06": 1.82, "DD-r²SCAN": 2.27, "HISS": 2.14, "r²SCAN": 1.64}, "phonon_energy_meV": {"HSE06": 23, "DD-r²SCAN": 25, "HISS": 25, "r²SCAN": 22}, "Huang_Rhys_factor": {"HSE06": 68.0, "DD-r²SCAN": 79.0, "HISS": 76.0, "r²SCAN": 62.0}}, {"charge": -1, "net_spin_μB": 0, "structure_in_HSE06": "One O lies between the sites, with 1 Si at 1.70 Å and 1 As at 1.77 Å. One As lies 0.34 Å from a 4-fold site of Si, with 5 O at 1.72 to 1.79 Å. Those two atoms are 1.77 Å apart.", "relaxation_energy_eV": {"HSE06": 2.24, "DD-r²SCAN": 2.65, "HISS": 2.64, "r²SCAN": 2.13}, "phonon_energy_meV": {"HSE06": 35, "DD-r²SCAN": 41, "HISS": 40, "r²SCAN": 33}, "Huang_Rhys_factor": {"HSE06": 58.0, "DD-r²SCAN": 58.0, "HISS": 60.0, "r²SCAN": 57.0}}], "electron_capture": {"reaction": "As_Si–O_i(0) + e⁻ → As_Si–O_i(-1)", "centre": "neutral", "energy_released_eV": {"HSE06": 5.18, "DD-r²SCAN": 6.05, "HISS": 5.64, "r²SCAN": 4.72}, "barrier_on_the_curves_eV": {"DD-r²SCAN": "not found, as too few points count", "HISS": "not found, as too few points count"}, "Marcus's_barrier_eV": {"HSE06": 1.22, "DD-r²SCAN": 1.31, "HISS": 1.11, "r²SCAN": 1.07}, "emitted_light_eV": {"HSE06": 2.94, "DD-r²SCAN": 3.4, "HISS": 3.0, "r²SCAN": 2.59}, "its_width_at_0_K_eV": {"HSE06": 0.62, "DD-r²SCAN": 0.5, "HISS": 0.5, "r²SCAN": 0.6}, "absorbed_light_that_frees_the_carrier_eV": {"HSE06": 7.0, "DD-r²SCAN": 8.32, "HISS": 7.78}, "direct_multiphonon_cross_section_at_300_K_cm²": {"HSE06": "under 1e-24", "r²SCAN": "under 1e-24"}, "in_HSE06": {"coupling_eV_per_u½Å": 0.028, "coupling_taken_at": "As_Si–O_i(0)", "Sommerfeld_factor_at_300_K": 1.0}}, "hole_capture": {"reaction": "As_Si–O_i(-1) + h⁺ → As_Si–O_i(0)", "centre": "attractive", "energy_released_eV": {"HSE06": 2.64, "DD-r²SCAN": 4.53, "HISS": 3.34, "r²SCAN": 1.88}, "barrier_rests_on_an_extended_curve_in": "HSE06, DD-r²SCAN, HISS and r²SCAN", "barrier_on_the_curves_eV": {"r²SCAN": 0.02}, "Marcus's_barrier_eV": {"HSE06": 0.05, "DD-r²SCAN": 0.44, "HISS": 0.09, "r²SCAN": 0.0}, "emitted_light_eV": {"HSE06": 0.82, "DD-r²SCAN": 2.26, "HISS": 1.2}, "its_width_at_0_K_eV": {"DD-r²SCAN": 0.57, "HISS": 0.56}, "absorbed_light_that_frees_the_carrier_eV": {"HSE06": 4.88, "DD-r²SCAN": 7.18, "HISS": 5.97, "r²SCAN": 4.02}, "doubts_on_the_cross_section": "With the coupling at As_Si–O_i(-1) instead, HSE06 gives 2.6e-15 cm², though that coupling may be another orbital's. A value over 1.0e-14 cm² passes what s-wave scattering allows at 300 K, so it only shows that the capture is very fast.", "direct_multiphonon_cross_section_at_300_K_cm²": {"HSE06": 6.5e-14, "r²SCAN": 5.7e-13}, "in_HSE06": {"coupling_eV_per_u½Å": 0.011, "coupling_taken_at": "As_Si–O_i(0)", "Sommerfeld_factor_at_300_K": 63.0, "coefficient_at_300_K_cm³_per_s": 3.7e-07, "cross_section_cm²": {"150 K": 9.3e-14, "450 K": 6e-14}, "its_activation_energy_near_300_K_eV": -0.01}}, "agreement_between_methods": {"the_level_lies": {"in the gap's lower half": "HSE06, DD-r²SCAN, HISS and r²SCAN"}, "the_lower_barrier_on_the_curves_is": {"the hole's": "HSE06 and r²SCAN"}, "the_electron's_capture_is": {"inverted": "HSE06, DD-r²SCAN, HISS and r²SCAN"}, "the_hole's_capture_is": {"inverted": "HSE06, DD-r²SCAN, HISS and r²SCAN"}, "range_of_λ_among_the_hybrids_as_percent_of_its_mean": 19}, "atoms_in_HSE06": {"orbital_that_takes_the_carrier": "By Löwdin's projections at x = 0.5 and one k-point, which can make like atoms differ, it has 60% on O4 (mostly p) and 32% on O1 (mostly p), and 0% on the half of the atoms that is furthest from the defect.", "bonds_and_near_distances_that_change_most_Å_from_0_to_-1": ["Si1–O4 2.476 → 1.850", "O1–O4 2.10 → 2.28", "O6–Si1 1.601 → 1.691", "Si1–O8 1.604 → 1.663", "O1–Si1 1.638 → 1.695", "O1–As1 1.826 → 1.774", "Si1–O7 1.616 → 1.663"], "columns": "atom | place at x = 0, in Å from the defect's middle | move to x = 1, in Å | moments at x = 0 and 1, in μB | Bader charges likewise", "nearest_atoms": ["O1 | 0.53 -0.74 0.12 | -0.02 -0.25 -0.31 | 0.29 0.00 | -1.30 -1.44", "As1 | -0.53 0.74 -0.12 | 0.13 -0.20 0.01 | 0.01 0.00 | 3.05 3.01", "Si1 | 0.93 -1.53 1.49 | -0.08 0.28 -0.05 | 0.00 0.00 | 3.34 3.33", "O2 | 0.42 1.34 -1.40 | 0.12 -0.01 0.07 | 0.00 0.00 | -1.45 -1.47", "O3 | -1.73 -0.20 -0.90 | 0.01 0.01 -0.10 | 0.00 0.00 | -1.43 -1.46", "O4 | 0.10 0.80 1.49 | -0.01 -0.37 0.05 | 0.65 0.00 | -0.81 -1.34", "O5 | -1.58 2.09 0.21 | 0.14 -0.14 0.01 | 0.01 0.00 | -1.45 -1.48", "O7 | 2.31 -1.00 2.14 | -0.05 0.21 0.04 | 0.00 0.00 | -1.67 -1.67", "O8 | -0.14 -1.73 2.66 | -0.02 -0.09 -0.02 | 0.00 0.00 | -1.68 -1.67"]}, "curves_in_HSE06": {"columns": "x | Q in u½Å | the cell's energy in eV above its own minimum, of As_Si–O_i(0) | of As_Si–O_i(-1). Brackets mark a point that the curve leaves out, as one charge's electrons are changing their state there or before it, and a dash one that wasn't obtained.", "points": ["-1.13 | -5.84 | 2.611 | 7.071", "-0.85 | -4.39 | 1.416 | 5.366", "-0.58 | -2.97 | 0.619 | 3.987", "-0.30 | -1.54 | 0.157 | 2.868", "0.00 | 0.00 | 0.000 | 1.907", "0.25 | 1.29 | 0.101 | 1.228", "0.50 | 2.58 | 0.392 | 0.643", "0.75 | 3.87 | 0.869 | 0.192", "1.00 | 5.17 | (1.491) | 0.000", "1.22 | 6.33 | (1.945) | 0.224", "1.36 | 7.01 | – | 0.635", "1.51 | 7.78 | – | 1.447", "1.64 | 8.49 | – | 2.658"]}, "host_crystal": {"primitive_cell_Å": ["4.9192 0.0000 0.0000", "-2.4596 4.2602 0.0000", "0.0000 0.0000 5.4160"], "supercell_matrix": [[-2, 1, 0], [-2, -3, 0], [2, 1, 2]], "nearest_image_Å": 13, "means_over_directions_in_r²SCAN": {"optical_permittivity": 2.4, "static_permittivity": 4.5, "mean_longitudinal_optical_phonon_meV": 124}, "masses_of_one_band_and_valley_in_HSE06": {"electron": {"density_of_states": 0.49, "harmonic_mean": 0.49}, "hole": {"density_of_states": 4.2, "harmonic_mean": 3.0}}}, "notes_on_the_results": {"notes_with_values_in_HSE06_unless_they_name_another_method": ["This As_Si–O_i(0) lies 0.24 eV above the lowest that was found at that charge, and so is metastable. The level between the two charges' lowest states is at 2.88 eV from the valence band's edge.", "In HSE06 the carrier changes its orbital on the defect between the minima. The curves keep to one orbital, so barriers beyond that change are less sure.", "In DD-r²SCAN and HISS an atom ended over 0.25 Å from its start, so the values are for another structure than HSE06's.", "In DD-r²SCAN and HISS an atom moves by over 0.6 Å, so one straight vibration describes the change only roughly.", "A level that involves a strongly relaxed state can depend on the cell. "]}, "run_times": ["HSE06 relaxation and search for lower electronic states in our DFT code, 4 runs (145 atoms): 17 to 39 s each on one H100.", "HSE06 in our DFT code: both charges' relaxations, the points of both curves, and the searches for lower electronic states (145 atoms): 149 s on one H100.", "HSE06 relaxation of the perfect supercell, and band edges in the primitive cell, in our DFT code (144 atoms): 15 s on one H200.", "HSE06 electron–phonon couplings with the band edges in our DFT code (145 atoms): 127 s on one H100.", "DD-r²SCAN in our DFT code: both charges' relaxations, the points of both curves, and the searches for lower electronic states (145 atoms): 294 s on one H100.", "DD-r²SCAN relaxation of the perfect supercell, and band edges in the primitive cell, in our DFT code (144 atoms): 14 s on one H200.", "HISS in our DFT code: both charges' relaxations, the points of both curves, and the searches for lower electronic states (145 atoms): 437 s on one H100.", "HISS relaxation of the perfect supercell, and band edges in the primitive cell, in our DFT code (144 atoms): 24 s on one H200.", "r²SCAN in our DFT code: both charges' relaxations, the points of both curves, and the searches for lower electronic states (145 atoms): 513 s on 32 vCPUs (AMD EPYC 9755).", "r²SCAN relaxation of the perfect supercell, and band edges in the primitive cell, in our DFT code (144 atoms): 10 s on 32 vCPUs (AMD EPYC)."]}